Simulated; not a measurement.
{"formula": "Sr8RhAu2", "space_group": "C2/m", "property": "plasma frequency and Fermi velocity", "method": {"name": "r²SCAN", "program": "The DFT code and BoltzTraP2 26.3.1", "known_error": "In our tests on 28 metals, its plasma frequencies missed the measured ones by 13% in the median and were mostly too high, most of all in the magnets Fe and FeSn, at 1.7 and 2.6 times the measured."}, "notes": ["BoltzTraP2 interpolated the bands from 962 irreducible k-points. The sums over the Fermi surface are at 300 K, without spin–orbit coupling. The plasma frequency is Drude's, unscreened. All electrons are taken to have one mean free path λ, which isn't calculated. Correlations that make electrons heavier are left out."], "structure": {"cell": {"a": 13.391, "b": 9.652, "c": 7.371, "beta": 107.78}, "sites": [["Sr", "4i", 0.133, 0, 0.7536], ["Sr", "4i", 0.4212, 0, 0.2295], ["Sr", "8j", 0.143, 0.2021, 0.2492], ["Rh", "2a", 0, 0, 0], ["Au", "4i", 0.3171, 0, 0.5604]], "relaxed_in": "r²SCAN", "starting_structure": "a calculated one from the Alexandria database"}, "values": {"plasma_frequency_eV": 1.98, "rms_fermi_velocity_1e5_m_per_s": 3.13, "resistivity_times_mean_free_path_1e-16_ohm_m2": 43.0, "lowest_plasma_frequency_eV": 1.83, "highest_plasma_frequency_eV": 2.16, "resistivity_times_mean_free_path_along_best_axis_1e-16_ohm_m2": 38.7, "resistivity_times_mean_free_path_along_worst_axis_1e-16_ohm_m2": 46.3}, "ground_state": {"method": "r²SCAN", "program": "dft", "energy_above_hull_meV_per_atom": 9, "magnetic_order": "none"}, "notes_on_the_results": {"notes": ["The plasma frequency is 2.16 eV at 6° from a, 1.94 at 6° from the normal to the ab plane and 1.83 along b, with a root mean square of 1.98. On their own k-mesh, these sums have 0.63 states per eV and atom at the Fermi level.", "The resistivity times λ is 38.7 × 10⁻¹⁶ Ω m² at 6° from a, 44.8 at 6° from the normal to the ab plane and 46.3 along b, with a harmonic mean of 43.0."]}, "run_times": {"this_property": ["r²SCAN single point with band energies, 7 runs (11 atoms, 105 k-points): from 11 s (bands at 54 k-points) to 61 s (bands at 320 k-points) on 16 vCPUs (AMD EPYC), summing to 4.6 min.", "BoltzTraP2, band interpolation and Boltzmann transport, 4 runs (11 atoms, 6 bands): from 3 s (54 irreducible k-points) to 6 s (962 irreducible k-points) on 4 vCPUs (AMD EPYC), summing to 16 s.", "Together these used 75 vCPU-minutes."]}}